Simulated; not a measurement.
{"formula": "Ba3Cr2PuO9", "space_group": "P-3m1", "property": "relaxed structure and formation energy", "method": {"name": "r²SCAN+U (U = 1 eV on Cr)", "program": "dft", "known_error": "On oxides and halides with a U in our tests, it missed measured formation enthalpies by 0.03 eV per atom and volumes by 1% on average. Its competing phases and elements may have used any of our builds."}, "notes": ["A learned potential took the relaxation's first steps, and DFT finished it. No distortion of lower symmetry was looked for, except any that an order of spins or orbitals brings, so the crystal may be unstable against one.", "The energies of the metals with a U, and of O₂, F₂ and Cl₂, each have a shift that is fitted to measured formation enthalpies.", "The density takes Pu's mass number as 244.", "A label such as Ba1 counts that element's sites, in the structure's order.", "The formation energy is relative to bcc Ba, Cr's fitted energy, distorted δ-Pu (not its usual form, antiferromagnetic in r²SCAN, unlike the real metal) and O₂'s fitted energy.", "Our list of phases has no other structure of this formula, so none was compared.", "Plutonium has no stable isotope, so this crystal is radioactive.", "In our tests on oxides, the gap in r²SCAN with a U missed measured ones by 0.5 eV on average, and was about as often too wide as too narrow.", "r²SCAN+U can choose the wrong magnetic order, or give one to a crystal that really has none."], "caution": "Some of these results are doubtful; see the notes after them.", "structure": {"cell": {"a": 5.746, "c": 7.091}, "sites": [["Ba", "1a", 0, 0, 0], ["Ba", "2d", "1/3", "2/3", 0.313], ["Cr", "2d", "1/3", "2/3", 0.8476], ["Pu", "1b", 0, 0, 0.5], ["O", "3e", 0.5, 0, 0], ["O", "6i", 0.1685, 0.8315, 0.6685]], "relaxed_in": "r²SCAN+U (U = 1 eV on Cr)", "before_relaxation": {"source": "a calculated one from the Alexandria database", "space_group": "P-3m1", "cell": {"a": 5.831, "c": 7.209}, "sites": [["Ba", "1a", 0, 0, 0], ["Ba", "2d", "1/3", "2/3", 0.3101], ["Cr", "2d", "1/3", "2/3", 0.845], ["Pu", "1b", 0, 0, 0.5], ["O", "3e", 0.5, 0, 0], ["O", "6i", 0.168, 0.832, 0.6685]]}}, "values": {"formation_energy_eV_per_atom": -2.887, "energy_above_hull_meV_per_atom": 44, "band_gap_eV": 0.92, "gap_is_direct": true, "least_direct_gap_eV": 0.92, "density_g_per_cm3": 7.41, "volume_Å3_per_atom": 13.51, "magnetic_order": "antiferromagnetic", "kind_of_order_is_decided_in_this_method": true, "net_moment_μB_per_formula_unit": 0.0, "dimensions_of_bonding": 3, "is_polar": false, "nearest_neighbours_Å": {"Cr–O": 1.98, "Pu–O": 2.06, "Ba–O": 2.77}, "neighbours": {"Ba1": "12 O (6 at 2.87 and 6 at 2.89 Å) [BaO₁₂ cuboctahedron]", "Ba2": "12 O (3 at 2.77, 6 at 2.88 and 3 at 3.01 Å) [BaO₁₂ cuboctahedron]", "Cr": "6 O (3 at 1.98 and 3 at 2.07 Å) [CrO₆ octahedron, angles 86 to 93°]", "Pu": "6 O at 2.06 Å [PuO₆ octahedron]", "O1": "2 Cr at 1.98 Å (180° apart) and 4 Ba (2 at 2.77 and 2 at 2.87 Å)", "O2": "1 Pu at 2.06 Å, 1 Cr at 2.07 Å and 4 Ba (2 at 2.88, 1 at 2.89 and 1 at 3.01 Å)"}, "shortest_distances_of_other_pairs_Å": {"Ba–Cr": 3.3, "Ba–Pu": 3.55, "Cr–Cr": 3.96, "Ba–Ba": 3.99}, "lowest_mixture_of_other_formulas": [{"formula": "Ba2CrPuO6", "space_group": "Fm-3m", "share_of_atoms": 0.667, "formation_energy_eV_per_atom": -3.066, "structure_is_by_analogy": true}, {"formula": "Ba3Cr2O8", "space_group": "C2", "share_of_atoms": 0.217, "formation_energy_eV_per_atom": -2.686, "structure_is_from": "the Materials Project"}, {"formula": "BaCr2O4", "space_group": "Pmmn", "share_of_atoms": 0.117, "formation_energy_eV_per_atom": -2.611, "structure_is_from": "the Materials Project"}], "energy_above_that_mixture_meV_per_atom": 44}, "notes_on_the_results": {"notes": ["The hull is built from a list of measured and predicted phases of these elements, in the same method. Most of those were relaxed by a learned potential and then loosely by DFT, which in a few left the potential's cell as it was. Where a further search of such a phase's structure and magnetic order ended lower and lowers the hull, that result counts.", "Through its 12 O, Ba1 shares faces with 6 Ba, 6 Cr and 2 Pu, and corners with 12 Ba. Through its 12 O, Ba2 shares faces with 6 Ba, 5 Cr and 3 Pu, and corners with 12 Ba. Through its 6 O, Cr shares faces with 8 Ba, and corners with 3 Cr (Cr–O–Cr 180°) and 3 Pu. Through its 6 O, Pu shares faces with 8 Ba, and corners with 6 Cr.", "In its magnetic order, a distortion strains the crystal by up to 0.3%, which is averaged out in the structure that is given.", "Occupations of the d shells' natural orbitals, out of 1 for each spin, with U = 1 eV on Cr: Cr, majority 0.97 × 3, 0.30 × 2 and minority 0.23 × 2, 0.12, 0.11 × 2.", "Its gap is called direct or indirect in the zone of the magnetic cell, which is twice as large as the crystal's primitive cell and folds its bands. The calculation leaves out spin–orbit coupling, which may narrow its gap, as it does those of UO₃'s forms by 0.4 to 1.0 eV (Wei et al., 2025), and KPaO₃'s by 0.7 eV in our test.", "Its bands and formation energy have no values with spin–orbit coupling, since the further runs for that didn't find the crystal's gap again, even without the coupling. In r²SCAN+U their gaps are 0.84 eV with it and 0.43 eV without it, on their own k-mesh."]}, "run_times": {"relaxation_and_ground_state": ["The learned potential PET-OMat, first guess at the structure, which DFT may not use (15 atoms): 8 s on 4 vCPUs (AMD EPYC).", "r²SCAN+U single point, 6 runs: from 14 s (15 atoms, 4×4×4 k-mesh, light settings) to 84 s (15 atoms, 4×4×4 k-mesh, spin-polarised) on 4 vCPUs (Intel Xeon), summing to 4.5 min.", "r²SCAN+U single point, 7 runs (spin-polarised): from 9 s (30 atoms, 32 k-points, light settings) to 3.0 min (30 atoms, 96 k-points) on 16 vCPUs, summing to 6.0 min.", "r²SCAN+U relaxation, 3 runs (spin-polarised): from 82 s (15 atoms, 100 k-points, 8 steps) to 6.2 min (30 atoms, 48 k-points, 8 steps) on 16 vCPUs, summing to 11 min.", "r²SCAN+U single point with band energies, 6 runs (30 atoms, spin-polarised): from 60 s (96 k-points, bands at 17 k-points) to 15 min (96 k-points, bands at 117 k-points) on 16 vCPUs, summing to 37 min.", "r²SCAN+U+SOC single point with band energies (30 atoms, 36 k-points, bands at 13 k-points): 15 min on 16 vCPUs (Intel Xeon).", "Together these used 19 vCPU-hours."]}}